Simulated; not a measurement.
{"formula": "Sn3Bi2Sb6", "space_group": "R-3m", "property": "optical response and colour of a metal", "method": {"name": "r²SCAN+rVV10", "program": "dft", "known_error": "In our tests on 21 metals, its reflectance near 633 nm missed the measured one by 4 percentage points in the median, but by 19 to 28 in copper, TiN and AuAl₂, and in an earlier test by 38 in VN."}, "notes": ["The spectrum is that of independent particles, without local fields or spin–orbit coupling. The free electrons' damping isn't calculated, but taken as 0.1 eV. The transitions between bands are smeared by 0.1 eV, and their lifetimes, which would smooth peaks and dips, are left out.", "A reflectance is a flat surface's at normal incidence, and the colour is that of its mirror reflection in daylight. They and ε are means over polarisations. The film is free-standing and has that mean ε, and the sunlight is AM1.5G. The sphere is far smaller than the wavelength, and a value for a range is a mean over photon energy.", "Local fields would change ε most for light polarised perpendicular to its layers.", "The lowest plasmon is taken as the first energy at which ε₁ rises through zero with an ε₂ under 2, or under 5 if that zero is sharp. The strongest peak of energy loss can lie far higher. Over 8 eV ε₁ often grazes zero, so the plasmon can be many eV wide, and another zero could have counted. Its energy hasn't been tested against measurement."], "values": {"unscreened_plasma_energy_of_free_electrons_eV": 2.91, "least_unscreened_plasma_energy_over_polarisations_eV": 2.56, "polarisation_of_plasmon_and_onset": "across c", "lowest_plasmon_eV": 14.66, "interband_onset_eV": null, "reflectance_percent": {"450 nm": 84, "550 nm": 84, "633 nm": 82, "650 nm": 82}, "permittivity_at_633_nm": {"ε1": -36, "ε2": 32}, "interband_ε2": {"0.5 eV": 131, "0.75 eV": 130, "1 eV": 118, "1.25 eV": 102, "1.5 eV": 64, "2 eV": 29, "3 eV": 6.6, "5 eV": 3.5}, "plasmonic_quality_−ε1/ε2_at_633_nm": 1.1, "colour_CIELAB": {"L*": 93, "a*": -1, "b*": 0, "C*": 1}, "sunlight_absorbed_by_an_opaque_piece_percent": 19, "daylight_through_a_10_nm_film_percent": 12, "width_of_hyperbolic_range_eV": 0.0, "absorption_of_a_small_sphere_in_water_um2_per_um3": {"400 to 700 nm": 6.1, "700 to 1350 nm": 1.5}, "mean_interband_ε2_from_800_to_2500_nm": 110}, "structure": {"cell": {"a": 4.402, "c": 60.374}, "sites": [["Sn", "3a", 0, 0, 0], ["Sn", "6c", 0, 0, 0.2779], ["Bi", "6c", 0, 0, 0.1807], ["Sb", "6c", 0, 0, 0.0896], ["Sb", "6c", 0, 0, 0.3632], ["Sb", "6c", 0, 0, 0.4479]], "relaxed_in": "r²SCAN+rVV10", "starting_structure": "a calculated one, made by putting other elements into a structure from the Materials Project or the Crystallography Open Database and relaxing it with the learned potential PET-OMat"}, "ground_state": {"method": "r²SCAN+rVV10", "program": "dft", "energy_above_hull_meV_per_atom": 22, "magnetic_order": "none"}, "notes_on_the_results": {"notes": ["The free electrons' plasma energy is 2.91 eV (3.1 across c and 2.6 along c). The plasmon is given for light polarised across c, where the crystal conducts best. That polarisation's ε₁ first rises through zero at 0.20 eV, but with an ε₂ of 234 that is too damped to count as a plasmon. The lowest zero that is sharp, or has little loss, is the plasmon at 14.66 eV.", "Up to 8 eV, the mean ε₂ of the transitions between bands has local peaks of 131 at 0.6 eV and 5.3 at 5.7 eV. For light polarised across c, the ε₂ of the transitions between bands is already over 1 at 0.3 eV, the lowest energy that is looked at, so no onset is given. A clear window, in which it stays under 1 just above the plasmon, is looked for only where the plasmon lies under 5 eV.", "At 633 nm, depending on the polarisation, it reflects 84% across c and 79% along c, a contrast of 5 points.", "Between 0.5 and 5 eV, a small sphere of it in water absorbs with its most prominent peak at 4.62 eV, where its cross-section for each volume is 170 μm² per μm³ and ε is −3.6 + 2.9i for the polarisation that absorbs most. The sphere's plasmon needs ε₁ near −3.5 and a small ε₂.", "From 0.88 eV to 1.28 eV, ε₁ is negative for one polarisation and positive for another. But to count as hyperbolic it has to be larger in size than ε₂ in both, and no such range is 0.05 eV wide. Within that stretch it comes nearest at 1.13 eV, where ε is −30 + 113i across c and 26 + 100i along c."]}, "run_times": {"this_property": ["r²SCAN+rVV10 single point with independent-particle optics (11 atoms, 200 k-points, 173 bands, k·p interpolation between the k-points): 1.7 min on 4 vCPUs (AMD EPYC)."]}}